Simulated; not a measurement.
{"formula": "AgPSe", "space_group": "Pnma", "property": "Bader charges", "method": {"name": "r²SCAN, with Bader's analysis of the density", "program": "our DFT code", "known_error": "In our tests on over 100 crystals, our DFT code's and VASP's mean charges of an element differed by 0.01 e in the median, and by about 0.3 e at most, in perchlorates, where our DFT code's match a calculation with all the electrons."}, "notes": ["A Bader charge is not an oxidation state: in a salt it's usually smaller, and in an alloy it also counts how the atoms share the space.", "Our own script averages the atoms' charges, and gives any maximum of the density on a bond between two like atoms of a non-metal or metalloid to those atoms.", "Electrons between the atoms, as in an electride, count as an atom's unless the density has a maximum there.", "The remaining notes are on the crystal's structure and ground state.", "r²SCAN puts Cu's and Ag's filled d levels too high, so such a compound's gap is typically 0.6 to 1.1 eV too narrow, and can close."], "structure": {"cell": {"a": 12.416, "b": 3.653, "c": 6.034}, "sites": [["Ag", "4c", 0.1395, 0.25, 0.0974], ["P", "4c", 0.003, 0.25, 0.38], ["Se", "4c", 0.3391, 0.25, 0.274]], "relaxed_in": "r²SCAN", "starting_structure": "a calculated one from the Alexandria database"}, "values": {"mean_charges_e": {"Ag": 0.31, "P": 0.13, "Se": -0.44}, "mean_basin_volumes_Å3": {"Ag": 22.4, "P": 18.9, "Se": 27.1}}, "ground_state": {"method": "r²SCAN", "program": "our DFT code", "energy_above_hull_meV_per_atom": 62, "magnetic_order": "none"}, "run_times": {"this_property": ["Our DFT code, r²SCAN single point with Bader charges (12 atoms, 324 k-points): 15 s on 16 vCPUs (AMD EPYC)."]}}